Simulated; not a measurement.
{"formula": "Ag2ZnSiSe4", "space_group": "I-4", "property": "dielectric response", "method": {"name": "r²SCAN perturbation theory, at 0 K", "program": "dft", "known_error": "In our tests against measurements, in r²SCAN, electronic permittivities over 5, in transition metals' compounds, were typically 16% too high (12 crystals), and static ones under 20 in those compounds were 13% off (10, mostly measured at room temperature)."}, "notes": ["In our tests on crystals that have gaps under 1.5 eV and no Pb or Bi, the electronic permittivity was up to 40% off.", "The indices and the reflectance, at normal incidence, hold well below the gap and above the vibrations, and the polarisability is by Clausius and Mossotti's relation. A single permittivity is a mean over directions, and the single index and the reflectance follow from the mean electronic permittivity. The principal indices are listed lowest first, and the birefringence is their spread.", "Tensors have x along a and y in the plane of a and b, and a Born tensor is that of the atom at its site's listed position, with a row for each direction of the field. An element's sites are numbered in the structure's order.", "The listed frequencies are harmonic, at Γ and transverse, with each degenerate set given once. Stability away from Γ wasn't calculated.", "The static permittivity is for a cell that keeps its shape, so it leaves out any part from a piezoelectric strain.", "The remaining notes are on the crystal's structure and ground state.", "r²SCAN puts Cu's and Ag's filled d levels too high, so such a compound's gap is typically 0.6 to 1.1 eV too narrow, and can close."], "values": {"static_permittivity": 9.81, "electronic_permittivity": 7.06, "ionic_permittivity": 2.75, "refractive_index": 2.66, "principal_refractive_indices": [2.618, 2.677, 2.677], "birefringence": 0.059, "reflectance_below_the_gap": 0.205, "electronic_polarisability_Å3_per_formula_unit": 30.8, "static_permittivity_tensor": [[9.97, 0, 0], [0, 9.97, 0], [0, 0, 9.49]], "electronic_permittivity_tensor": [[7.17, 0, 0], [0, 7.17, 0], [0, 0, 6.85]], "born_charges_e": [{"site": "Ag1", "mean": 1.15, "tensor": [[1.17, -0.08, 0], [0.08, 1.17, 0], [0, 0, 1.1]]}, {"site": "Ag2", "mean": 1.22, "tensor": [[1.41, 0.05, 0], [-0.05, 1.41, 0], [0, 0, 0.83]]}, {"site": "Zn", "mean": 2.21, "tensor": [[2.14, -0.25, 0], [0.25, 2.14, 0], [0, 0, 2.34]]}, {"site": "Si", "mean": 2.78, "tensor": [[2.78, 0.15, 0], [-0.15, 2.78, 0], [0, 0, 2.77]]}, {"site": "Se", "mean": -1.84, "tensor": [[-1.69, 0.32, 0.25], [0.26, -2.06, -0.76], [0.23, -0.68, -1.76]]}], "infrared_active_frequencies_cm-1": [22, 51, 59, 85, 128, 140, 158, 166, 211, 212, 388, 395], "permittivity_that_each_adds": [0.09, 0.0, 0.01, 0.18, 0.76, 0.53, 0.04, 0.0, 0.37, 0.12, 0.21, 0.43], "other_optical_frequencies_cm-1": [152, 166, 221], "highest_polar_longitudinal_frequency_cm-1": 413}, "structure": {"cell": {"a": 5.981, "c": 10.79}, "sites": [["Ag", "2a", 0, 0, 0], ["Ag", "2c", 0, 0.5, 0.25], ["Zn", "2b", 0, 0, 0.5], ["Si", "2d", 0, 0.5, 0.75], ["Se", "8g", 0.2096, 0.2645, 0.6295]], "relaxed_in": "r²SCAN", "starting_structure": "a calculated one, made by putting other elements into a structure from the Materials Project or the Crystallography Open Database and relaxing it with the learned potential PET-OMat"}, "ground_state": {"method": "r²SCAN", "program": "dft", "energy_above_hull_meV_per_atom": 6, "magnetic_order": "none"}, "notes_on_the_results": {"notes": ["Of the 2.75 that the ions add to the mean permittivity, 0.76 comes from the vibration at 128 cm⁻¹ (kinetic energy 47% Se, 32% Ag and 17% Zn), 0.53 from that at 140 cm⁻¹ (50% Se, 29% Zn and 21% Ag) and 0.43 from that at 395 cm⁻¹ (83% Si and 16% Se). The lowest vibration that adds 0.1 or more is at 85 cm⁻¹ (43% Ag, 28% Se and 23% Zn), and adds 0.18. The polar vibrations' mean frequency, weighted by what each adds and taken over inverse squares, is 151 cm⁻¹. That leaves out those under 59 cm⁻¹, which together add only 0.10.", "The lowest optical vibration's kinetic energy is 64% Ag and 31% Se, and the highest one's 83% Si and 16% Se."]}, "run_times": {"this_property": ["r²SCAN DFPT Γ-point phonons, permittivity and Born charges with their ground state (8 atoms, 128 k-points, 192-point k-mesh for the field's response in a reduced basis): 6.8 min on 16 vCPUs (AMD EPYC)."]}}